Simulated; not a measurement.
{"formula": "Sm(SO4)(OH)", "space_group": "P2_1/c", "property": "dielectric response", "method": {"name": "r²SCAN perturbation theory, at 0 K", "program": "our DFT code", "known_error": "In our tests against measurements, in r²SCAN, electronic permittivities of main-group and closed-shell compounds were typically 4% too high (65 crystals), and static ones under 20 were 4% off (85, mostly measured at room temperature); in oxides with 4f in the core, three electronic ones were within 7% and four static ones under 30 were 1 to 22% off, but no tested crystal was molecular or hydrogen-bonded."}, "notes": ["Harmonic stretches of bonds to H lie several per cent above the real ones.", "Any group that turns in the real crystal, and would add to the static permittivity, is held here in one orientation.", "The indices and the reflectance, at normal incidence, hold well below the gap and above the vibrations, and the polarisability is by Clausius and Mossotti's relation. A single permittivity is a mean over directions, and the single index and the reflectance follow from the mean electronic permittivity. The principal indices are listed lowest first, and the birefringence is their spread.", "Tensors have x along a and y in the plane of a and b, and a Born tensor is that of the atom at its site's listed position, with a row for each direction of the field. An element's sites are numbered in the structure's order.", "The listed frequencies are harmonic, at Γ and transverse, with each degenerate set given once. Stability away from Γ wasn't calculated.", "The remaining notes are on the crystal's structure and ground state.", "Sm is calculated as trivalent, with its 4f electrons held in the core, so their moment and levels are left out. Its PAW file is pslibrary's, regenerated with an added f projector that was set by agreement with VASP.", "Sm's empty 4f level may really lie below the conduction band, and narrow the gap.", "The gap in r²SCAN is usually too narrow, unless a real 4f level lies inside it."], "values": {"static_permittivity": 9.29, "electronic_permittivity": 3.07, "ionic_permittivity": 6.22, "refractive_index": 1.75, "principal_refractive_indices": [1.741, 1.755, 1.759], "birefringence": 0.018, "reflectance_below_the_gap": 0.075, "electronic_polarisability_Å3_per_formula_unit": 8.67, "static_permittivity_tensor": [[10.6, 0, 0.03], [0, 7.84, 0], [0.03, 0, 9.48]], "electronic_permittivity_tensor": [[3.07, 0, 0.02], [0, 3.09, 0], [0.02, 0, 3.04]], "born_charges_e": [{"site": "Sm", "mean": 4.03, "tensor": [[4.07, -0.09, 0.04], [0.01, 4.03, -0.09], [0.07, -0.06, 4.0]]}, {"site": "H", "mean": 0.43, "tensor": [[0.39, 0.05, 0.02], [0.06, 0.52, -0.02], [0.01, 0.04, 0.38]]}, {"site": "S", "mean": 3.98, "tensor": [[3.86, 0.17, -0.02], [-0.28, 4.25, -0.15], [-0.07, 0.07, 3.83]]}, {"site": "O1", "mean": -1.79, "tensor": [[-1.94, -0.83, 0.35], [-0.79, -1.8, 0.1], [0.32, 0.09, -1.61]]}, {"site": "O2", "mean": -1.75, "tensor": [[-1.18, 0.58, -0.18], [0.66, -2.98, 0.43], [-0.19, 0.35, -1.09]]}, {"site": "O3", "mean": -1.63, "tensor": [[-2.05, -0.06, 0.07], [-0.01, -1.33, -0.24], [0.1, -0.25, -1.5]]}, {"site": "O4", "mean": -1.61, "tensor": [[-1.62, -0.02, -0.81], [-0.05, -1.23, -0.08], [-0.8, -0.04, -1.98]]}, {"site": "O5", "mean": -1.68, "tensor": [[-1.53, 0.46, 0.54], [0.52, -1.46, -0.51], [0.56, -0.53, -2.04]]}], "infrared_active_frequencies_cm-1": [39, 71, 122, 125, 136, 145, 151, 155, 172, 180, 183, 205, 209, 215, 226, 297, 299, 355, 366, 379, 383, 458, 459, 484, 500, 592, 597, 605, 617, 627, 636, 755, 775, 862, 863, 977, 995, 1063, 1068, 1152, 1162, 1191, 1220, 3676, 3676], "permittivity_that_each_adds": [0.01, 0.0, 0.04, 0.16, 1.56, 0.0, 1.31, 0.3, 0.09, 0.06, 0.14, 0.1, 0.93, 0.02, 0.05, 0.0, 0.29, 0.11, 0.09, 0.02, 0.07, 0.0, 0.0, 0.0, 0.0, 0.04, 0.01, 0.04, 0.05, 0.04, 0.01, 0.07, 0.03, 0.09, 0.0, 0.04, 0.06, 0.01, 0.08, 0.12, 0.05, 0.09, 0.02, 0.0, 0.0], "other_optical_frequencies_cm-1": [94, 99, 103, 123, 124, 128, 134, 136, 146, 146, 151, 173, 191, 201, 210, 214, 224, 238, 295, 298, 357, 359, 398, 398, 454, 455, 468, 481, 592, 598, 619, 627, 627, 636, 761, 787, 865, 868, 992, 997, 1071, 1072, 1160, 1180, 1191, 1261, 3677, 3683], "highest_polar_longitudinal_frequency_cm-1": 3683}, "structure": {"cell": {"a": 4.442, "b": 12.347, "c": 6.966, "beta": 111.25}, "sites": [["Sm", "4e", 0.165, 0.0629, 0.302], ["H", "4e", 0.2113, 0.6542, 0.9774], ["S", "4e", 0.4087, 0.1466, 0.8891], ["O", "4e", 0.1978, 0.0686, 0.9498], ["O", "4e", 0.2318, 0.2483, 0.8228], ["O", "4e", 0.2357, 0.5837, 0.0429], ["O", "4e", 0.295, 0.6655, 0.4344], ["O", "4e", 0.4757, 0.0978, 0.7152]], "relaxed_in": "r²SCAN", "starting_structure": "a measured one from the Crystallography Open Database"}, "ground_state": {"method": "r²SCAN", "program": "our DFT code", "energy_above_hull_meV_per_atom": 0, "magnetic_order_without_4f_moments": "none"}, "notes_on_the_results": {"notes": ["Of the 6.22 that the ions add to the mean permittivity, 1.56 comes from the vibration at 136 cm⁻¹ (kinetic energy 52% O, 35% Sm and 13% S), 1.31 from that at 151 cm⁻¹ (55% O, 33% Sm and 12% S) and 0.93 from that at 209 cm⁻¹ (56% O, 31% Sm and 12% S). The lowest vibration that adds 0.1 or more is at 125 cm⁻¹ (68% Sm and 29% O), and adds 0.16. The polar vibrations' mean frequency, weighted by what each adds and taken over inverse squares, is 173 cm⁻¹. That leaves out those under 125 cm⁻¹, which together add only 0.06.", "The lowest optical vibration's kinetic energy is 61% Sm, 27% O and 11% S, and the highest one's 94% H.", "The structure's symmetry forbids piezoelectricity."]}, "run_times": {"this_property": ["Our DFT code, r²SCAN DFPT Γ-point phonons, permittivity and Born charges with their ground state (32 atoms, 30 k-points): 18 min on 16 vCPUs (Intel Xeon)."]}}